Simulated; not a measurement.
{"material": "amorphous SiO₂/largely crystalline HfO₂ with an oxide layer of 50% C and 50% Dy", "family": "dipole layers between amorphous silica and largely crystalline hafnia", "design": {"dopant": "Dy", "codopant": "C", "share": 50}, "added_cations_1e14_per_cm2": {"C": 3.63, "Dy": 3.63}, "method": "Learned potentials made this structure. NEP89 quenched the two films, and PET-MAD relaxed them, and then, with every mass set to 25 u, melted the middle of the stack at 5000 K, held it at 3200 K for 4.5 ps, cooled it to 1400 K in 9 ps and then to 100 K, and relaxed it. r²SCAN in our DFT code at 500 eV (PAW, Γ point, dipole correction) then relaxed it for up to 12 steps, towards 0.12 eV/Å. Atoms tagged 0 stayed where the potentials put them, and those tagged 2 moved as one body. The undoped stacks' and crystalline oxides' values were calculated beforehand in our DFT code, with the same PAW files. A threshold shift is the vacuum step of a blank, which is the same stack with a layer of HfO₂, less this stack's. The learned potential is poor for open 4f shells, so it melted Y in place of Dy, and only the DFT relaxation tells the two apart. There Dy is trivalent, with its 4f electrons held in the core, so their levels are left out of the gap. In trials with C alone, no chain of bonds joined the silica to the hafnia in 12 of 16 cells. The shift of such a cell is that of two separate faces with the oxide between them, and not of a bonded gate stack. About half of the carbon was free CO₂.", "check_against_measurements": "This method missed its check: for six elements, differences between mean shifts were 0.32 V off, where 0.25 was allowed and predicting no change gives 0.44. That supports a large change's direction, and not its size. The other quantities are unchecked. No measured shift was compared for C. Measured with Dy alone, in other stacks: about −0.25 V from a 1 nm cap, of which an unknown share reached the interface (Van Elshocht et al., Journal of Vacuum Science and Technology B 27, 209, 2009).", "limits": "There is no silicon channel, gate metal or fixed charge, and the layer was put at the interface by hand. The potentials have no explicit long-range electrostatics. PET-MAD's energies favour large dipoles more than r²SCAN's do, so it probably exaggerates differences between layers. The slab's free faces can set its gap. The melt's height is fixed by an assumed volume for each oxide, which the added thickness mostly repeats.", "note": "This is one small glass. Its step scatters from glass to glass by 0.6 to 1.2 V, depending on the layer, so only the mean of many is a prediction. A state's shares are as our DFT code divides it among the atoms, and another division would give other shares.", "caution": "Some of these results are doubtful; see the notes after them.", "zero_of_the_shifts": "The blank only adds HfO₂ to HfO₂, which should shift nothing, yet its vacuum step lies 0.26 ± 0.05 V from that of the stack with no layer, for an unknown cause. So the zero of these shifts is unsure by about that much, and those from the blank were mostly more negative than the measured ones.", "threshold_shift_of_all_cells_V": {"mean": -0.302, "standard_error": 0.087, "cells": 124, "mean_from_the_stack_with_no_layer": -0.033}, "r2SCAN": {"vacuum_step_hafnia_less_silica_eV": -0.672, "slab_gap_eV": 4.228, "highest_filled_state_shares": {"Si": 0.0, "O": 0.96, "Hf": 0.02, "Dy": 0.01, "C": 0.01}, "lowest_empty_state_shares": {"Si": 0.0, "O": 0.39, "Hf": 0.61, "Dy": 0.0, "C": 0.0}, "threshold_shift_V": -1.42, "largest_force_left_eV_per_angstrom": 0.089, "dopants": {"C": {"effective_coordination_number": 2.73, "oxygen_bond_angstrom": 1.252, "share_of_its_oxygens_on_Si": 0.0, "share_of_its_oxygens_on_Hf": 0.36}, "Dy": {"effective_coordination_number": 5.77, "oxygen_bond_angstrom": 2.268, "share_of_its_oxygens_on_Si": 0.2, "share_of_its_oxygens_on_Hf": 0.5}}, "Si_O_Si_bridges": 47, "oxygens_on_one_Si": 2, "O_O_bonds": 0}, "structure_from_the_learned_potentials": {"cell_angstrom": [10.5, 10.5, 30.0], "elements": "Si O Si Si Si O O O O Si O O Si O O O O O Si O O Si O O Si Si O Si O Si O O O O Si O O Si O Si O O O Si Si O Si Si Si O Si O O O Si O O O O O O O O Si O O O O O Si O O O Hf Hf Hf Hf Hf Hf O Hf O Hf O O O O O Hf Hf O O O O Hf O O O Hf O O O O O Hf O O O O Hf Hf Hf Hf O O O O O O O O Hf O Hf O O O Hf O O O O Hf O O O O Hf O Hf O O Hf O O O O O O O O O O O Dy C O O Dy C C C Dy Dy O O", "tags": "1111011000111011111000110010011000100100011110010011110001100100001101111212212111112121222112222111121212112122121122111121122111221122222212221111111111111111111111", "positions_angstrom": [[9.141, 8.862, 11.758], [8.274, 10.227, 11.674], [6.472, 7.74, 12.013], [2.282, 7.282, 9.592], [8.864, 7.868, 6.484], [10.185, 2.116, 12.256], [1.619, 6.024, 10.364], [5.533, 2.681, 6.822], [7.373, 4.471, 6.182], [2.384, 2.802, 9.037], [4.267, 10.164, 10.724], [9.364, 3.912, 10.452], [4.976, 5.01, 11.897], [10.433, 10.126, 8.712], [2.244, 8.482, 10.68], [8.754, 1.374, 9.855], [9.272, 8.098, 10.338], [3.556, 1.934, 9.806], [8.003, 7.437, 9.538], [9.747, 3.645, 5.533], [7.304, 3.575, 8.626], [9.928, 2.061, 5.913], [5.924, 6.26, 12.37], [1.656, 7.05, 12.798], [4.35, 5.27, 8.942], [6.373, 3.944, 7.332], [2.868, 9.551, 12.89], [0.784, 9.171, 7.7], [3.167, 4.187, 8.822], [1.87, 5.666, 11.941], [0.873, 4.436, 12.193], [6.188, 0.344, 5.803], [8.029, 0.079, 7.648], [1.421, 7.861, 8.386], [0.138, 3.279, 11.272], [2.064, 2.247, 7.574], [4.922, 0.519, 8.156], [5.954, 2.226, 13.199], [10.311, 8.581, 6.563], [8.949, 4.845, 6.314], [3.718, 6.763, 9.021], [4.032, 9.878, 15.654], [8.034, 7.957, 12.661], [8.559, 4.476, 9.195], [4.73, 0.84, 9.719], [1.906, 10.106, 7.017], [2.13, 1.106, 6.441], [7.656, 1.068, 10.989], [5.07, 1.144, 6.655], [5.334, 5.141, 7.673], [4.366, 10.031, 12.335], [5.471, 8.86, 12.613], [6.226, 1.171, 10.267], [7.925, 5.858, 9.733], [7.746, 10.481, 6.042], [3.649, 1.097, 5.857], [9.071, 6.394, 5.809], [5.171, 4.914, 10.295], [5.361, 3.62, 12.631], [9.815, 1.931, 7.542], [0.899, 1.515, 5.442], [4.93, 0.948, 12.978], [9.45, 4.824, 7.871], [9.256, 0.728, 8.481], [8.181, 7.773, 7.969], [7.981, 8.925, 5.603], [3.418, 5.278, 12.22], [7.381, 1.953, 12.351], [8.751, 1.072, 5.325], [1.719, 8.572, 12.21], [6.7, 7.974, 10.396], [1.145, 2.844, 10.047], [3.531, 6.385, 19.07], [7.061, 9.203, 24.245], [5.27, 7.762, 19.133], [8.811, 6.619, 23.146], [5.308, 1.367, 23.144], [3.723, 5.104, 20.539], [5.309, 6.616, 23.148], [9.088, 10.103, 14.964], [7.055, 5.299, 20.582], [7.044, 1.376, 19.202], [8.886, 2.379, 19.165], [5.64, 3.159, 17.555], [1.808, 10.498, 24.615], [9.101, 8.31, 17.105], [0.064, 5.21, 22.667], [1.808, 8.93, 20.963], [0.06, 9.206, 24.246], [1.809, 6.617, 23.151], [0.056, 10.459, 22.662], [1.768, 1.039, 20.874], [8.394, 2.924, 17.328], [3.557, 10.454, 22.66], [0.06, 3.953, 24.248], [7.06, 2.48, 22.856], [1.807, 2.804, 24.672], [5.311, 6.496, 20.966], [6.943, 3.753, 16.253], [6.353, 7.442, 15.19], [8.788, 6.438, 21.037], [8.811, 8.054, 24.673], [8.879, 9.118, 20.486], [5.309, 10.496, 24.617], [7.058, 10.297, 20.482], [0.06, 7.736, 22.856], [0.521, 9.055, 18.771], [1.484, 3.165, 16.66], [8.807, 10.496, 24.621], [3.575, 10.223, 20.526], [8.811, 1.368, 23.146], [3.56, 9.203, 24.244], [8.724, 7.763, 18.971], [1.809, 8.057, 24.675], [5.268, 1.126, 21.056], [7.111, 6.44, 18.942], [7.061, 10.453, 22.66], [3.559, 7.729, 22.859], [3.479, 8.835, 18.963], [5.312, 9.136, 20.716], [10.263, 0.943, 18.709], [5.161, 2.361, 19.278], [0.059, 2.487, 22.853], [0.108, 10.251, 20.485], [6.543, 2.395, 14.694], [7.06, 7.73, 22.857], [8.806, 5.245, 24.618], [1.848, 7.64, 19.455], [8.916, 1.119, 20.994], [6.962, 8.981, 18.874], [5.31, 2.804, 24.67], [3.556, 5.202, 22.664], [10.371, 5.132, 20.514], [0.265, 3.481, 19.529], [7.057, 5.204, 22.662], [3.558, 2.48, 22.857], [5.307, 5.245, 24.62], [3.558, 3.952, 24.248], [8.811, 2.804, 24.674], [1.807, 1.369, 23.142], [8.507, 3.978, 20.349], [5.31, 8.055, 24.671], [7.06, 3.951, 24.246], [1.809, 5.246, 24.627], [0.014, 6.521, 19.083], [1.801, 0.975, 16.812], [0.32, 1.714, 15.384], [5.691, 5.475, 16.016], [1.937, 8.909, 15.911], [8.289, 5.503, 16.093], [5.557, 3.972, 20.494], [0.144, 9.092, 12.344], [1.789, 6.048, 20.967], [5.217, 7.381, 17.078], [1.848, 2.158, 18.793], [8.936, 5.171, 15.01], [3.757, 0.97, 18.949], [9.566, 6.063, 14.379], [8.436, 7.946, 15.1], [5.757, 6.752, 16.103], [1.232, 2.023, 16.241], [2.986, 9.411, 15.793], [10.378, 10.135, 16.824], [9.099, 1.708, 14.05], [3.318, 3.495, 19.543], [8.766, 3.948, 14.614]]}, "structure_after_r2SCAN": {"cell_angstrom": [10.5, 10.5, 30.0], "elements": "Si O Si Si Si O O O O Si O O Si O O O O O Si O O Si O O Si Si O Si O Si O O O O Si O O Si O Si O O O Si Si O Si Si Si O Si O O O Si O O O O O O O O Si O O O O O Si O O O Hf Hf Hf Hf Hf Hf O Hf O Hf O O O O O Hf Hf O O O O Hf O O O Hf O O O O O Hf O O O O Hf Hf Hf Hf O O O O O O O O Hf O Hf O O O Hf O O O O Hf O O O O Hf O Hf O O Hf O O O O O O O O O O O Dy C O O Dy C C C Dy Dy O O", "tags": "1111011000111011111000110010011000100100011110010011110001100100001101111212212111112121222112222111121212112122121122111121122111221122222212221111111111111111111111", "positions_angstrom": [[9.135, 8.853, 11.741], [8.272, 10.217, 11.652], [6.461, 7.727, 11.984], [2.276, 7.266, 9.588], [8.864, 7.868, 6.484], [10.168, 2.075, 12.211], [1.601, 6.014, 10.355], [5.533, 2.681, 6.822], [7.373, 4.471, 6.182], [2.384, 2.802, 9.037], [4.234, 10.142, 10.697], [9.363, 3.905, 10.446], [4.971, 4.997, 11.881], [10.433, 10.126, 8.712], [2.252, 8.456, 10.683], [8.742, 1.376, 9.842], [9.267, 8.098, 10.317], [3.553, 1.932, 9.807], [7.997, 7.43, 9.532], [9.747, 3.645, 5.533], [7.304, 3.575, 8.626], [9.928, 2.061, 5.913], [5.914, 6.249, 12.343], [1.657, 7.028, 12.792], [4.35, 5.27, 8.942], [6.373, 3.944, 7.332], [2.858, 9.535, 12.881], [0.784, 9.171, 7.7], [3.167, 4.187, 8.822], [1.86, 5.644, 11.931], [0.88, 4.403, 12.18], [6.188, 0.344, 5.803], [8.029, 0.079, 7.648], [1.421, 7.861, 8.386], [0.132, 3.258, 11.261], [2.064, 2.247, 7.574], [4.922, 0.519, 8.156], [5.942, 2.202, 13.156], [10.311, 8.581, 6.563], [8.949, 4.845, 6.314], [3.718, 6.763, 9.021], [4.07, 9.683, 15.624], [8.018, 7.942, 12.612], [8.56, 4.474, 9.195], [4.714, 0.827, 9.716], [1.906, 10.106, 7.017], [2.13, 1.106, 6.441], [7.646, 1.05, 10.969], [5.07, 1.144, 6.655], [5.334, 5.141, 7.673], [4.347, 10.012, 12.308], [5.456, 8.848, 12.569], [6.212, 1.137, 10.257], [7.928, 5.854, 9.734], [7.746, 10.481, 6.042], [3.649, 1.097, 5.857], [9.071, 6.394, 5.809], [5.177, 4.898, 10.283], [5.351, 3.602, 12.608], [9.815, 1.931, 7.542], [0.899, 1.515, 5.442], [4.91, 0.932, 12.936], [9.45, 4.824, 7.871], [9.256, 0.728, 8.481], [8.181, 7.773, 7.969], [7.981, 8.925, 5.603], [3.412, 5.262, 12.188], [7.365, 1.949, 12.306], [8.751, 1.072, 5.325], [1.714, 8.547, 12.205], [6.683, 7.966, 10.365], [1.134, 2.834, 10.028], [3.572, 6.349, 18.878], [7.104, 9.18, 24.039], [5.307, 7.733, 18.951], [8.854, 6.596, 22.94], [5.352, 1.344, 22.937], [3.763, 5.073, 20.341], [5.352, 6.594, 22.941], [9.11, 10.04, 14.834], [7.09, 5.265, 20.382], [7.088, 1.356, 19.004], [8.936, 2.355, 18.963], [5.682, 3.205, 17.405], [1.851, 10.475, 24.408], [9.17, 8.268, 16.974], [0.107, 5.188, 22.461], [1.858, 8.901, 20.774], [0.104, 9.183, 24.04], [1.852, 6.594, 22.944], [0.1, 10.437, 22.456], [1.811, 1.02, 20.653], [8.444, 2.893, 17.114], [3.601, 10.432, 22.453], [0.104, 3.931, 24.042], [7.104, 2.458, 22.65], [1.851, 2.781, 24.465], [5.358, 6.473, 20.759], [6.979, 3.758, 16.1], [6.376, 7.474, 15.037], [8.824, 6.422, 20.817], [8.854, 8.032, 24.467], [8.92, 9.107, 20.305], [5.352, 10.473, 24.41], [7.097, 10.278, 20.282], [0.104, 7.713, 22.65], [0.572, 9.038, 18.603], [1.584, 3.1, 16.432], [8.851, 10.474, 24.414], [3.614, 10.2, 20.322], [8.854, 1.345, 22.939], [3.604, 9.181, 24.038], [8.756, 7.718, 18.833], [1.853, 8.034, 24.468], [5.31, 1.098, 20.85], [7.146, 6.396, 18.731], [7.105, 10.431, 22.454], [3.602, 7.707, 22.652], [3.521, 8.808, 18.76], [5.352, 9.11, 20.516], [10.314, 0.923, 18.492], [5.202, 2.339, 19.098], [0.103, 2.465, 22.647], [0.157, 10.233, 20.293], [6.554, 2.33, 14.637], [7.104, 7.707, 22.65], [8.85, 5.223, 24.411], [1.892, 7.612, 19.265], [8.968, 1.109, 20.779], [7.006, 8.944, 18.691], [5.353, 2.781, 24.464], [3.599, 5.18, 22.458], [10.418, 5.103, 20.305], [0.315, 3.454, 19.323], [7.101, 5.181, 22.456], [3.602, 2.458, 22.65], [5.351, 5.222, 24.414], [3.602, 3.929, 24.041], [8.855, 2.782, 24.467], [1.85, 1.346, 22.936], [8.551, 3.968, 20.107], [5.353, 8.032, 24.464], [7.103, 3.929, 24.039], [1.853, 5.224, 24.42], [0.061, 6.488, 18.883], [1.882, 0.906, 16.593], [0.331, 1.651, 15.245], [5.738, 5.454, 15.722], [1.958, 8.748, 15.879], [8.35, 5.505, 15.922], [5.595, 3.945, 20.31], [0.141, 9.062, 12.325], [1.83, 6.028, 20.763], [5.214, 7.278, 16.896], [1.899, 2.129, 18.585], [8.95, 5.152, 14.814], [3.807, 0.946, 18.741], [9.585, 6.028, 14.168], [8.478, 7.89, 15.005], [5.778, 6.724, 15.897], [1.3, 1.953, 16.044], [3.025, 9.236, 15.769], [10.446, 10.08, 16.665], [9.072, 1.656, 14.007], [3.357, 3.465, 19.354], [8.732, 3.937, 14.421]]}, "notes_on_the_results": {"known_limit": "Where our DFT code holds a lanthanide's 4f shell in the core, it uses pslibrary's PAW files with an added f projector. That projector was set by agreement with VASP, so a repeat in VASP isn't wholly independent. "}, "run_times": ["melt and quench of 2 cells with the learned potential PET-MAD, 64 runs (166 atoms): 3,417 to 6,874 s each on 4 vCPUs (AMD EPYC, Intel Xeon).", "r²SCAN relaxation in our DFT code, 124 runs (166 atoms): 164 to 922 s each on 16 vCPUs (AMD EPYC, Intel Xeon).", "HSE06 single point in our DFT code, 4 runs (166 atoms): 474 to 797 s each on 16 vCPUs (AMD EPYC, Intel Xeon)."]}